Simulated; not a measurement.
{"formula": "NiPu2O8", "space_group": "C2/m", "property": "relaxed structure and formation energy", "method": {"name": "r²SCAN", "program": "dft", "known_error": "On compounds of Pa to Cm in our tests, with or without rVV10, it missed over 50 measured formation enthalpies by 0.07 to 0.08 eV per atom and 147 volumes by 2.2% on average."}, "notes": ["A learned potential took the relaxation's first steps, and DFT finished it. No distortion of lower symmetry was looked for, except any that an order of spins or orbitals brings, so the crystal may be unstable against one.", "The values with spin–orbit coupling rest on a further run, with no atom moved and the spins started along c. All the others leave it out. With Pa to Cm we haven't tested the coupling's effect on the formation energy against measurement, and it can differ much between functionals and between programs.", "The hull is built from a list of measured and predicted phases of these elements, in the same method. Most of those were relaxed by a learned potential and then loosely by DFT, which in a few left the potential's cell as it was.", "In our tests the cohesive energies of 22 transition metals missed by 0.4 eV per atom on average, and a compound carries its elements' errors in proportion.", "In our tests the cohesive energies of Th to Cm missed by up to 1 eV per atom.", "The density takes Pu's mass number as 244.", "A label such as O1 counts that element's sites, in the structure's order.", "Our list of phases has no other structure of this formula, so none was compared.", "A partly filled 5f shell has several states in r²SCAN, and a calculation can end in one that is up to 0.1 eV per atom above the lowest, with another gap and another ranking of the magnetic orders.", "The moments on plutonium are the spins alone, without the orbital moment, which opposes the spin and is usually as large or larger. The real moments on plutonium, and their order, may be quite different, or they may vanish.", "Plutonium has no stable isotope, so this crystal is radioactive.", "With spin–orbit coupling a gap in r²SCAN is usually too narrow, so it needn't be nearer the real one than the gap without.", "r²SCAN can choose the wrong magnetic order, or give one to a crystal that really has none."], "caution": "Some of these results are doubtful; see the notes after them.", "values": {"formation_energy_eV_per_atom": -2.026, "energy_above_hull_meV_per_atom": 176, "cohesive_energy_eV_per_atom": 5.1, "band_gap_eV": 0.89, "gap_is_direct": false, "least_direct_gap_eV": 1.42, "density_g_per_cm3": 8.32, "volume_Å3_per_atom": 12.24, "magnetic_order": "ferromagnetic", "kind_of_order_is_decided_in_this_method": false, "net_moment_μB_per_formula_unit": 4.0, "formation_energy_with_spin_orbit_eV_per_atom": -2.102, "band_gap_with_spin_orbit_eV": 0.64, "dimensions_of_bonding": 3, "is_polar": false, "nearest_neighbours_Å": {"Pu–O": 1.85, "Ni–O": 1.94}, "neighbours": {"Ni": "6 O (2 at 1.94 and 4 at 2.05 Å) [NiO₆ octahedron, angles 82 to 98°]", "Pu": "6 O (4 at 1.85 to 1.92, 1 at 2.35 and 1 at 2.74 Å) [2 more O at 2.94 Å]", "O1": "1 Pu at 1.85 Å and 1 Ni at 1.94 Å", "O2": "3 Pu (1 at 1.92, 1 at 2.35 and 1 at 2.74 Å, the nearest two 104° apart)", "O3": "1 Pu at 1.87 Å and 1 Ni at 2.05 Å"}, "shortest_distances_of_other_pairs_Å": {"Pu–Pu": 3.37, "Ni–Pu": 3.59}, "lowest_mixture_of_other_formulas": [{"formula": "PuO2", "space_group": "Fm-3m", "share_of_atoms": 0.545, "formation_energy_eV_per_atom": -3.581, "structure_is_from": "the Materials Project"}, {"formula": "O2", "space_group": "C2/m", "share_of_atoms": 0.227, "formation_energy_eV_per_atom": -0.028, "structure_is_from": "the Materials Project"}, {"formula": "Ni2O3", "space_group": "R-3c", "share_of_atoms": 0.227, "formation_energy_eV_per_atom": -1.069, "structure_is_by_analogy": true}], "energy_above_that_mixture_meV_per_atom": 176}, "structure": {"cell": {"a": 8.901, "b": 6.422, "c": 4.827, "beta": 102.6}, "sites": [["Ni", "2a", 0, 0, 0], ["Pu", "4i", 0.3445, 0, 0.7286], ["O", "4i", 0.1384, 0, 0.7393], ["O", "4i", 0.4361, 0, 0.2233], ["O", "8j", 0.1462, 0.2101, 0.2423]], "relaxed_in": "r²SCAN", "before_relaxation": {"source": "a calculated one from the Alexandria database", "space_group": "C2/m", "cell": {"a": 9.242, "b": 6.609, "c": 4.785, "beta": 98.81}, "sites": [["Ni", "2a", 0, 0, 0], ["Pu", "4i", 0.3544, 0, 0.7345], ["O", "4i", 0.1522, 0, 0.7465], ["O", "4i", 0.4314, 0, 0.228], ["O", "8j", 0.1366, 0.2171, 0.2419]]}}, "notes_on_the_results": {"notes": ["Another state ties with parallel spins, which are shown by convention.", "Through its 6 O, Ni shares corners with 6 Pu. Through its 6 O, Pu shares edges with 2 Pu, and corners with 3 Ni and 2 Pu (Pu–O–Pu 143°).", "The strongest bonds, judged by their lengths, form a three-dimensional network, which would be layers without the Pu–O bonds of 2.74 Å or more.", "The formation energy is relative to ferromagnetic fcc Ni, distorted δ-Pu (not its usual form, antiferromagnetic in r²SCAN, unlike the real metal) and O₂ molecules.", "The magnetic order is undecided, since the lowest states are too close to rank with confidence.", "The gap depends on the order: in r²SCAN and on the same k-points, another state, with opposed spins and no net moment, has a gap that is 0.26 eV wider.", "The band gap runs from the top of the valence bands at the zone-boundary point k = (1, 0, 0) in the minority spin to the bottom of the conduction bands at Γ in the other. The least direct gap within one spin lies at a point near k = (0.03, 0, −0.16). r²SCAN puts the filled 5f levels of plutonium too high and the empty ones too low, so the real gap may be much wider than r²SCAN's, as it was by 1.5 to 2 eV in our tests of three dioxides. Here k is in the reciprocal axes of the conventional cell."]}, "run_times": {"relaxation_and_ground_state": ["The learned potential PET-OMat, first guess at the structure, which DFT may not use (11 atoms): 13 s on 4 vCPUs (AMD EPYC).", "r²SCAN single point, 9 runs (11 atoms): from 24 s (64 k-points, spin-polarised) to 1.8 min (150 k-points, spin-polarised, light settings) on 4 vCPUs (Intel Xeon), summing to 8.9 min.", "r²SCAN single point, 29 runs (spin-polarised): from 14 s (22 atoms, 72 k-points, light settings) to 3.2 min (44 atoms, 48 k-points, light settings) on 16 vCPUs, summing to 25 min.", "r²SCAN relaxation, 2 runs (11 atoms, spin-polarised): 23 s (150 k-points, 3 steps) and 45 s (64 k-points, 10 steps) on 16 vCPUs (AMD EPYC).", "r²SCAN single point with band energies, 3 runs (11 atoms, 324 k-points, spin-polarised): from 43 s (bands at 236 k-points) to 49 s (bands at 17 k-points) on 16 vCPUs (Intel Xeon), summing to 2.3 min.", "r²SCAN single point with band energies (11 atoms, 80 k-points, bands at 18 k-points, spin-polarised): 48 s on 4 vCPUs (Intel Xeon).", "r²SCAN+SOC single point with band energies, 2 runs (11 atoms, 80 k-points): 86 s (bands at 18 k-points) and 3.5 min (with a search for the band edges over many further k-points) on 16 vCPUs (Intel Xeon).", "Together these used 9.5 vCPU-hours."]}}